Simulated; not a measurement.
{"formula": "BaAg8Al4", "space_group": "I4/mmm", "property": "optical response and colour of a metal", "method": {"name": "r²SCAN", "program": "dft", "known_error": "In our tests on 21 metals, its reflectance near 633 nm missed the measured one by 4 percentage points in the median, but by 19 to 28 in copper, TiN and AuAl₂, and in an earlier test by 38 in VN."}, "notes": ["The spectrum is that of independent particles, without local fields or spin–orbit coupling. The free electrons' damping isn't calculated, but taken as 0.1 eV. The transitions between bands are smeared by 0.1 eV, and their lifetimes, which would smooth peaks and dips, are left out.", "A reflectance is a flat surface's at normal incidence, and the colour is that of its mirror reflection in daylight. They and ε are means over polarisations. The film is free-standing and has that mean ε, and the sunlight is AM1.5G. The sphere is far smaller than the wavelength, and a value for a range is a mean over photon energy.", "r²SCAN puts the filled d bands of Ag too high, so any transitions from them begin too low, in a true metal by some tenths of an eV.", "The lowest plasmon is taken as the first energy at which ε₁ rises through zero with an ε₂ under 2, or under 5 if that zero is sharp. The strongest peak of energy loss can lie far higher. Over 8 eV ε₁ often grazes zero, so the plasmon can be many eV wide, and another zero could have counted. Its energy hasn't been tested against measurement."], "values": {"unscreened_plasma_energy_of_free_electrons_eV": 5.01, "least_unscreened_plasma_energy_over_polarisations_eV": 4.74, "polarisation_of_plasmon_and_onset": "along c", "lowest_plasmon_eV": 8.49, "interband_onset_eV": null, "reflectance_percent": {"450 nm": 61, "550 nm": 64, "633 nm": 67, "650 nm": 68}, "permittivity_at_633_nm": {"ε1": -11, "ε2": 16}, "interband_ε2": {"0.5 eV": 49, "0.75 eV": 42, "1 eV": 34, "1.25 eV": 33, "1.5 eV": 25, "2 eV": 16, "3 eV": 8.7, "5 eV": 5.0}, "plasmonic_quality_−ε1/ε2_at_633_nm": 0.7, "colour_CIELAB": {"L*": 84, "a*": 1, "b*": 2, "C*": 3}, "sunlight_absorbed_by_an_opaque_piece_percent": 31, "daylight_through_a_10_nm_film_percent": 27, "width_of_hyperbolic_range_eV": 0.0, "absorption_of_a_small_sphere_in_water_um2_per_um3": {"400 to 700 nm": 19, "700 to 1350 nm": 4.2}, "mean_interband_ε2_from_800_to_2500_nm": 36}, "structure": {"cell": {"a": 9.541, "c": 5.369}, "sites": [["Ba", "2a", 0, 0, 0], ["Ag", "8i", 0.3489, 0, 0], ["Ag", "8j", 0.2727, 0.5, 0], ["Al", "8f", 0.25, 0.25, 0.25]], "relaxed_in": "r²SCAN", "starting_structure": "a calculated one from the Alexandria database"}, "ground_state": {"method": "r²SCAN", "program": "dft", "energy_above_hull_meV_per_atom": 33, "magnetic_order": "none"}, "notes_on_the_results": {"notes": ["The free electrons' plasma energy is 5.01 eV (4.7 across c and 5.5 along c). The plasmon is given for light polarised along c, where the crystal conducts best. With the transitions between bands, the lowest plasmon lies at 8.49 eV, where that polarisation's ε₁ rises through zero and ε₂, with the free electrons' part, is 1.8.", "For light polarised along c, the ε₂ of the transitions between bands is already over 1 at 0.3 eV, the lowest energy that is looked at, so no onset is given. A clear window, in which it stays under 1 just above the plasmon, is looked for only where the plasmon lies under 5 eV.", "At 633 nm, depending on the polarisation, it reflects 68% across c and 65% along c, a contrast of 3 points.", "The absorption of a small sphere of it in water has no strong, clear peak between 0.5 and 5 eV, but rises to 101 μm² per μm³ by 5 eV. The sphere's plasmon needs ε₁ near −3.5 and a small ε₂."]}, "run_times": {"this_property": ["r²SCAN single point with independent-particle optics (13 atoms, 256 k-points, 128-point k-mesh for the optics, 166 bands, k·p interpolation between the k-points): 2.0 min on 4 vCPUs (AMD EPYC)."]}}